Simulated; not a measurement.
{"series": "Core levels after adsorption of the hydrides of C, N, O and F on bare Ir(111)", "what_changes": "the element", "about": "These values are gathered from the members' own records, and the series may have further members that aren't given here. A pair of members is compared in the methods that have both. The methods disagree on it if two put it in opposite orders, each by more than any stated margin, and it's otherwise too close to tell if one is within that margin. Signs are counted likewise. A percentage is null where the mean size is within the margin. Agreement between methods doesn't show that they're right.", "quantities": [{"quantity": "shift of the named atom's line from the free molecule's, in eV", "methods_and_checks": ["Plane-wave PAW DFT in VASP 6.6.1, as the difference of total energies with and without a core hole, corrected on a surface for the hole's periodic images. Each functional takes the same structure, which r²SCAN+rVV10 in our DFT code relaxed, mostly from a learned potential's proposal. Each element's binding energies are tied to one measured line, so the functionals' agreement on their size shows little, and it's their changes between members that test them. The runs have a frozen core, and on our test molecules r²SCAN's 2p shifts of Al, Si, P and S were on average 6 to 7% larger than all-electron PySCF's, by up to 0.6 eV, and some metals' were off by as large a share or more. A small shift whose initial- and final-state parts nearly cancel can be off by a larger one. A member with unlike atoms of an element gives the sort that its note names. Unless the quantity names an element, that atom can be of another element from one member to the next, as the one that binds comes first. Outside metals each face has its own zero, its vacuum level, so a change of binding energy between faces includes that of their potentials, and spectra wouldn't show it as it stands. Members can differ in their site and coverage, and their own records have the known errors."], "members": [{"member": "NH3", "note": "1s of N in NH3, bonded to 3 H, and to Ir of the surface; counted from free NH3's N bonded to 3 H", "r²SCAN": 0.15, "RPBE": -0.05, "PBEsol": 0.19}, {"member": "H2O", "note": "1s of O in H2O, bonded to 2 H, and to Ir of the surface; counted from free H2O's O bonded to 2 H", "r²SCAN": -1.21, "RPBE": -1.46, "PBEsol": -1.22}], "agreement": {"margin": 0.1, "all methods": {"on_each_member's_sign": {"agree": 1, "disagree": 0, "too_close_to_tell": 1}, "on_each_pair's_order": {"agree": 1, "disagree": 0}}, "RPBE against r²SCAN": {"on_each_member's_sign": {"agree": 1, "disagree": 0, "too_close_to_tell": 1}, "on_each_pair's_order": {"agree": 1, "disagree": 0}, "mean_difference": -0.225, "mean_absolute_difference_as_percent_of_the_mean_size": 33.1, "mean_absolute_difference_in_changes_between_members_as_percent_of_their_mean_size": 3.7}, "PBEsol against r²SCAN": {"on_each_member's_sign": {"agree": 2, "disagree": 0}, "on_each_pair's_order": {"agree": 1, "disagree": 0}, "mean_difference": 0.015, "mean_absolute_difference_as_percent_of_the_mean_size": 3.7, "mean_absolute_difference_in_changes_between_members_as_percent_of_their_mean_size": 3.7}}}, {"quantity": "shift from the substrate's own line, of a surface atom that the species has changed, in eV", "methods_and_checks": ["Plane-wave PAW DFT in VASP 6.6.1, as the difference of total energies with and without a core hole, corrected on a surface for the hole's periodic images. Each functional takes the same structure, which r²SCAN+rVV10 in our DFT code relaxed, mostly from a learned potential's proposal. Each element's binding energies are tied to one measured line, so the functionals' agreement on their size shows little, and it's their changes between members that test them. The runs have a frozen core, and on our test molecules r²SCAN's 2p shifts of Al, Si, P and S were on average 6 to 7% larger than all-electron PySCF's, by up to 0.6 eV, and some metals' were off by as large a share or more. A small shift whose initial- and final-state parts nearly cancel can be off by a larger one. A member with unlike atoms of an element gives the sort that its note names. Unless the quantity names an element, that atom can be of another element from one member to the next, as the one that binds comes first. Outside metals each face has its own zero, its vacuum level, so a change of binding energy between faces includes that of their potentials, and spectra wouldn't show it as it stands. Members can differ in their site and coverage, and their own records have the known errors."], "members": [{"member": "NH3", "note": "4f7/2 of surface Ir bonded to 9 Ir, and to N of the species", "r²SCAN": -0.07, "RPBE": -0.09, "PBEsol": -0.08}, {"member": "H2O", "note": "4f7/2 of surface Ir bonded to 9 Ir, and to O of the species", "r²SCAN": -0.17, "RPBE": -0.19, "PBEsol": -0.17}], "agreement": {"margin": 0.1, "all methods": {"on_each_member's_sign": {"agree": 1, "disagree": 0, "too_close_to_tell": 1}, "on_each_pair's_order": {"agree": 0, "disagree": 0, "too_close_to_tell": 1}}, "RPBE against r²SCAN": {"on_each_member's_sign": {"agree": 1, "disagree": 0, "too_close_to_tell": 1}, "on_each_pair's_order": {"agree": 0, "disagree": 0, "too_close_to_tell": 1}, "mean_difference": -0.02, "mean_absolute_difference_as_percent_of_the_mean_size": 16.7, "mean_absolute_difference_in_changes_between_members_as_percent_of_their_mean_size": null}, "PBEsol against r²SCAN": {"on_each_member's_sign": {"agree": 1, "disagree": 0, "too_close_to_tell": 1}, "on_each_pair's_order": {"agree": 0, "disagree": 0, "too_close_to_tell": 1}, "mean_difference": -0.005, "mean_absolute_difference_as_percent_of_the_mean_size": 4.2, "mean_absolute_difference_in_changes_between_members_as_percent_of_their_mean_size": null}}}]}